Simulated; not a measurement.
{"formula": "HfNiAl", "space_group": "P-62m", "property": "electron–phonon coupling and superconductivity", "method": {"name": "An attempt at harmonic phonons and their coupling to the electrons by linear response in PBEsol, with spin–orbit coupling", "program": "dft", "known_error": "In our tests on 11 heavy superconductors it gave 0.4 to 3.4 times the measured transition temperatures, and typically 0.8 times."}, "notes": ["The second relaxation has no spin–orbit coupling.", "It's in PBEsol since we don't run r²SCAN's linear response with spin–orbit coupling."], "values": {"electron_phonon_coupling_lambda": null, "superconducting_temperature_K": null}, "structure": {"cell": {"a": 6.837, "c": 3.43}, "sites": [["Hf", "3f", 0.4084, 0, 0], ["Ni", "1a", 0, 0, 0], ["Ni", "2d", "1/3", "2/3", 0.5], ["Al", "3g", 0.7504, 0, 0.5]], "relaxed_in": "r²SCAN", "starting_structure": "a calculated one from the Materials Project"}, "ground_state": {"method": "r²SCAN", "program": "dft", "energy_above_hull_meV_per_atom": 0, "magnetic_order": "none"}, "notes_on_the_results": {"notes": ["No value is given. In PBEsol it has an imaginary harmonic phonon, of 4.7i meV at q = (0.5, 0, 0.5) in the reciprocal axes of the cell that is given. The crystal may distort, or be held by its atoms' own motion, or the functional may be wrong. A mode this small can also come from too few k-points. In that phonon, Ni has 62% of the atoms' mean square displacement, Hf 26% and Al 12%. That displacement is 70% along c and 30% in the plane of a and b. Of the mean square motion between Ni and its nearest neighbours (Al and Hf), 7% is along the bonds and the rest across them. For the linear response, the crystal was first relaxed again in PBEsol, where its volume is 1.2% smaller."]}, "run_times": {"this_property": ["PBEsol single point, 2 runs (9 atoms): 8 s (112 k-points) and 20 s (960 k-points) on 4 vCPUs (AMD EPYC).", "PBEsol relaxation (9 atoms, 396 k-points, 5 steps): 21 s on 4 vCPUs (AMD EPYC).", "PBEsol+SOC DFPT electron–phonon coupling with its ground state, Boltzmann resistivity and Eliashberg equations, stopped early after an imaginary phonon (9 atoms, 128 k-points, 16-point q-mesh): 7.3 min on 60 vCPUs (Intel Xeon).", "Together these used 7.3 vCPU-hours."]}}